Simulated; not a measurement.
{"property": "capture of carriers at a defect's level", "host": "crystalline InGaZnO₄, with Ga and Zn ordered in rows", "formula": "InGaZnO4", "space_group": "P2/m", "defect": "a vacancy of In", "symbol": "v_In", "level": "(0/-1)", "lies_on": "site 2 of In's 2 kinds (6 O at a mean 2.19 Å in the crystal)", "method": "Every value is calculated by DFT, and not measured, in our plane-wave PAW DFT code. Each is under its method's name: the screened hybrid HSE06; DD-r²SCAN, which is r²SCAN with a share of 1/ε∞ = 0.247 of unscreened exact exchange; the middle-range hybrid HISS; or plain r²SCAN, whose gap is too narrow. The cell has 168 sites, on r²SCAN's lattice, with one mean-value k-point and smooth cutoffs centred on 510 eV (HSE06 and HISS) and 540 eV (DD-r²SCAN and r²SCAN). Each charge's start came from a search of many sites, shapes and spins in r²SCAN and HSE06, on an earlier build. HSE06 relaxed those starts. To find two states that a downhill path joins, one charge's structure is then given the other charge and relaxed. Each method relaxed both states at those spins, and followed each along the line through the minima, with closed shells kept unpolarised. Lower electronic states were searched for at both minima's structures, and not at the other points. The points take a looser SCF tolerance than the default, which moved a test's energy by under 0.2 meV. Where the carrier leaves its orbital on the defect, the difference of the two curves is extended as a straight line. Levels have Kumagai and Oba's correction (Phys. Rev. B 89, 195205), and count from that method's own band edges. The ions beyond the cell are added, as a second vibration that a point charge displaces, to the relaxation energies, Huang–Rhys factors, light, barriers and cross-sections. Cross-sections follow Alkauskas, Yan and Van de Walle (Phys. Rev. B 90, 075202), on each method's anharmonic curves. All take HSE06's electron–phonon coupling with the bands within 26 meV of the edge, uncorrected for the cell's charge, and a point charge's Sommerfeld factor at HSE06's harmonic mean mass. That analysis is by our own code. There is no spin–orbit coupling, dispersion term, vibrational entropy or narrowing of the gap by vibrations.", "lab_check": {"result": "This kind missed most of the marks that were set before it was compared with measurements. Only its levels passed. The figures are HSE06's, mostly for Si, Ge and GaN, and no gate oxide or silicon nitride was checked.", "levels": "Passed in HSE06 and DD-r²SCAN, and missed in the other two. 55 of 57 were found, and missed by 0.13 eV on average (10% of the gap), and by up to 0.67. DD-r²SCAN's missed by 0.13, HISS's by 0.18 and r²SCAN's by 0.28. Differences within a host missed by 0.14 eV, which is 90% of their mean size, though those over 0.2 eV had the right sign in 93% of pairs. The only three in oxides (Ga₂O₃ and ZnO) were all about 0.4 eV too shallow (34 to 71% of their depth). HSE06's gaps of GaN and AlN are 8% too narrow, and the other hybrids' 5 to 16% too wide. Oxides' gaps may be further off.", "relaxation_energies": "Missed. 20 were too large by 0.17 eV on average (53% of the measured mean), as an offset and not a factor, and the other hybrids' were larger still. In GaN about 0.07 eV of that comes from how the measured ones are defined. Changes within a host were good to 28%, and those over 0.1 eV had the right sign in 96% of pairs. Ten phonon energies were 37% too low, largely as they leave out the ions beyond the cell.", "light": "Missed. All 16 energies were too low, by 0.45 eV on average (17%; DD-r²SCAN's missed by 12% and HISS's by 11%) and by up to 1.3 in ZnO, though changes over 0.2 eV within a host all had the right sign. Ten widths in GaN were within 11% on average, but their order was unreliable.", "cross_sections": "Missed badly. 30 of 44 got a value. The 16 that release under three times their relaxation energy were off by a median factor of 10, and by up to 10⁵. The other 14 were off by a median factor of about 6,000, and by up to 10¹⁰ or more, nearly all too low, as were all 7 at attractive centres.", "barriers": "Missed. The cross-sections' own had a value for only 11, which missed by 0.02 eV on average, or as much as their size. Of the 16 classical barriers on the curves, 8 were under 0.1 eV, and the rest were 0.12 to 2.3 eV. So a high barrier or a small cross-section here doesn't show that the real capture is slow."}, "known_error": "A random sample, of 69 levels of 25 defects, was repeated in HSE06 in a cell about twice as large, at one k-point. In gaps over 2 eV the levels moved by 0.3% of the gap on average, the relaxation energies by 1.5% of their mean and the barriers by 5% of theirs. In narrower gaps those were 1.3%, 7% and 27%, the last mostly in a few cases. Cross-sections typically moved under twofold, but at worst by over 10⁵ (in Ge). By the later, fuller set of those repeats, about one in nine distances between the minima, and one in seven Huang–Rhys factors, moved by 10% or more. Searching 26 crossings in all coordinates changed their barriers by about 20% of their mean, and lowered 5 by over 0.1 eV. In a small cell, VASP's HSE06 repeated 172 sums of the two relaxation energies to 0.3% of their mean in the wider gaps, and to 0.5% in the narrower. In one more it ended in another electronic state, and was 55% higher. A barrier that rests on an extended curve is rough. Searching 61 defects again, with three times the random moves, found a lower state at 7 of their 183 stable charges (4%).", "definitions": "Q is the mass-weighted distance along the straight line from the higher charge's minimum (x = 0) to the lower's (x = 1). A charge's relaxation energy is its energy at the other's structure above its own minimum. Its phonon energy is from the cell's curvature along Q about that minimum, and its Huang–Rhys factor counts the phonons in its relaxation. A barrier on the curves is the least classical energy at which the two states meet, with the carrier at its band's edge. Tunnelling or a crossing off the line can make a real activation energy far lower, and a repulsive centre's field adds to it. Marcus's is (released − λ)²/4λ, for the mean relaxation energy λ, where the two are within twofold. A capture is inverted if it releases more than the final charge's relaxation energy. Light's energies are vertical ones, between the level and that band's edge. They're given where they lie in the gap and both charges keep the carrier on the defect, and don't show that it glows. A width is at half height, for a Gaussian. It takes one vibration along the line for all those in the cell, and so is narrower than they would give wherever soft and stiff ones both take part. A cross-section is for direct capture by many phonons alone, into one final structure, and is the coefficient over √(3kT/m), with the density-of-states mass. It leaves out capture through excited or hydrogen-like states, other vibrations, Auger capture and light, so a real one can be far larger. The carrier is taken to be in its band, though many oxides trap holes by themselves. A host's atom between the sites, with an empty site beside it, has sometimes just swung aside by about 1 Å, with its bonds whole. A small v is a vacancy.", "notes_with_values_in_HSE06_unless_they_name_another_method": ["Some of these results are doubtful; see the notes after them."], "band_gap_eV": {"HSE06": 3.02, "DD-r²SCAN": 4.08, "HISS": 4.04, "r²SCAN": 1.79}, "level_above_valence_band_eV": {"HSE06": 0.61, "DD-r²SCAN": 1.28, "HISS": 1.19}, "distance_between_the_minima_u½Å": {"HSE06": 3.36, "DD-r²SCAN": 3.5, "HISS": 3.62}, "longest_move_of_an_atom_Å": {"HSE06": 0.21, "DD-r²SCAN": 0.22, "HISS": 0.24}, "part_of_each_relaxation_energy_from_ions_beyond_the_cell_eV": 0.26, "states": [{"charge": 0, "net_spin_μB": 1, "structure_in_HSE06": "A 6-fold site of In is empty.", "relaxation_is_a_rough_one_from_an_extended_curve_in": "HSE06 and DD-r²SCAN", "relaxation_energy_eV": {"HSE06": 1.16, "DD-r²SCAN": 1.32, "HISS": 1.42}, "phonon_energy_meV": {"HSE06": 26, "DD-r²SCAN": 26, "HISS": 27}, "Huang_Rhys_factor": {"HSE06": 39.0, "DD-r²SCAN": 44.0, "HISS": 47.0}}, {"charge": -1, "net_spin_μB": 2, "structure_in_HSE06": "A 6-fold site of In is empty.", "relaxation_energy_eV": {"HSE06": 1.24, "DD-r²SCAN": 1.42, "HISS": 1.52}, "phonon_energy_meV": {"HSE06": 30, "DD-r²SCAN": 31, "HISS": 31}, "Huang_Rhys_factor": {"HSE06": 36.0, "DD-r²SCAN": 41.0, "HISS": 44.0}}], "electron_capture": {"reaction": "v_In(0) + e⁻ → v_In(-1)", "centre": "neutral", "energy_released_eV": {"HSE06": 2.41, "DD-r²SCAN": 2.8, "HISS": 2.85}, "barrier_rests_on_an_extended_curve_in": "HSE06, DD-r²SCAN and HISS", "Marcus's_barrier_eV": {"HSE06": 0.31, "DD-r²SCAN": 0.38, "HISS": 0.32}, "emitted_light_eV": {"HSE06": 1.18, "DD-r²SCAN": 1.39, "HISS": 1.33}, "its_width_at_0_K_eV": {"DD-r²SCAN": 0.51, "HISS": 0.53}, "doubts_on_the_cross_section": "The coupling was taken at a minimum beyond the stretch over which the curves follow one orbital, so it may be another orbital's.", "direct_multiphonon_cross_section_at_300_K_cm²": {"HSE06": 1.1e-18, "DD-r²SCAN": 7.1e-20, "HISS": 2.7e-19}, "its_range_among_the_hybrids_in_decades": 1.2, "in_HSE06": {"coupling_eV_per_u½Å": 0.031, "coupling_taken_at": "v_In(0)", "Sommerfeld_factor_at_300_K": 1.0, "coefficient_at_300_K_cm³_per_s": 2.5e-11, "cross_section_cm²": {"150 K": 1.1e-19, "450 K": 5.2e-18}, "its_activation_energy_near_300_K_eV": 0.1}}, "hole_capture": {"reaction": "v_In(-1) + h⁺ → v_In(0)", "centre": "attractive", "energy_released_eV": {"HSE06": 0.61, "DD-r²SCAN": 1.28, "HISS": 1.19}, "barrier_rests_on_an_extended_curve_in": "HSE06 and DD-r²SCAN", "barrier_on_the_curves_eV": {"HSE06": 0.07, "DD-r²SCAN": 0.0, "HISS": 0.01}, "Marcus's_barrier_eV": {"HSE06": 0.07, "DD-r²SCAN": 0.0, "HISS": 0.01}, "absorbed_light_that_frees_the_carrier_eV": {"HSE06": 1.84, "DD-r²SCAN": 2.69, "HISS": 2.71}, "doubts_on_the_cross_section": "The coupling was taken at a minimum beyond the stretch over which the curves follow one orbital, so it may be another orbital's. An attractive centre often captures much faster through its hydrogen-like states. A value over 2.1e-14 cm² passes what s-wave scattering allows at 300 K, so it only shows that the capture is very fast.", "direct_multiphonon_cross_section_at_300_K_cm²": {"HSE06": 3.4e-15, "DD-r²SCAN": 6e-14, "HISS": 4e-14}, "its_range_among_the_hybrids_in_decades": 1.2, "in_HSE06": {"coupling_eV_per_u½Å": 0.0091, "coupling_taken_at": "v_In(0)", "Sommerfeld_factor_at_300_K": 18.0, "coefficient_at_300_K_cm³_per_s": 2.8e-08, "cross_section_cm²": {"150 K": 2.4e-15, "450 K": 3.8e-15}, "its_activation_energy_near_300_K_eV": 0.01}}, "agreement_between_methods": {"the_level_lies": {"in the gap's lower half": "HSE06, DD-r²SCAN and HISS"}, "the_lower_barrier_on_the_curves_is": {"the hole's": "HSE06, DD-r²SCAN and HISS"}, "the_electron's_capture_is": {"inverted": "HSE06, DD-r²SCAN and HISS"}, "the_hole's_capture_is": {"not inverted": "HSE06, DD-r²SCAN and HISS"}, "range_of_λ_among_the_hybrids_as_percent_of_its_mean": 20}, "atoms_in_HSE06": {"orbital_that_takes_the_carrier": "By Löwdin's projections at x = 0.5 and one k-point, which can make like atoms differ, it has 78% on O4 (mostly p), and 3% on the half of the atoms that is furthest from the defect.", "bonds_and_near_distances_that_change_most_Å_from_0_to_-1": ["Ga1–O9 2.013 → 2.213", "In1–O4 2.306 → 2.122", "Ga1–O4 2.040 → 1.861", "In2–O4 2.263 → 2.092", "O8–Zn2 2.381 → 2.282", "Zn1–O7 2.435 → 2.338", "O3–O5 4.769 → 4.846", "O4–O5 3.545 → 3.616", "O3–O1 3.574 → 3.644"], "shortest_distances_between_a_vacancy's_neighbours_Å": ["O–O 3.07 → 3.12 (2.86 in the perfect crystal)", "O–O 3.10 → 3.11 (2.86 in the perfect crystal)", "O–O 3.10 → 3.12 (2.86 in the perfect crystal)", "O–O 3.11 → 3.11 (2.86 in the perfect crystal)", "O–O 3.19 → 3.21 (2.95 in the perfect crystal)", "O–O 3.19 → 3.20 (2.95 in the perfect crystal)"], "columns": "atom | place at x = 0, in Å from the defect's middle | move to x = 1, in Å | moments at x = 0 and 1, in μB | Bader charges likewise", "nearest_atoms": ["O1 | -1.77 -1.02 -1.14 | -0.04 -0.02 0.00 | 0.86 0.88 | -0.74 -0.73", "O2 | 1.80 1.04 1.13 | 0.00 0.00 0.00 | 0.87 0.88 | -0.73 -0.73", "O3 | 1.80 -1.01 -1.19 | 0.03 -0.02 -0.01 | 0.01 0.01 | -1.30 -1.31", "O4 | -0.03 -2.06 1.21 | 0.00 -0.05 -0.03 | -0.87 0.01 | -0.75 -1.31", "O5 | -1.82 1.00 1.17 | -0.02 0.03 0.02 | 0.01 0.01 | -1.31 -1.31", "O6 | 0.03 2.10 -1.19 | 0.00 -0.01 0.01 | 0.01 0.01 | -1.31 -1.31", "O7 | -0.07 -0.04 3.24 | -0.01 -0.01 0.04 | -0.01 0.00 | -1.33 -1.33", "In1 | 1.69 -2.81 -0.13 | -0.09 0.04 0.12 | -0.01 0.00 | 1.98 1.99", "In2 | -1.71 -2.92 -0.04 | 0.08 0.03 0.12 | 0.00 0.01 | 1.98 1.98", "Ga1 | -0.02 -1.90 3.25 | 0.00 -0.03 -0.21 | -0.01 0.00 | 1.99 1.99", "O8 | 1.59 -2.87 3.27 | 0.03 -0.01 0.04 | -0.02 0.00 | -1.33 -1.34", "O9 | -0.04 -1.92 5.26 | 0.00 -0.01 -0.01 | 0.00 0.00 | -1.34 -1.34", "Zn1 | 0.00 0.03 5.68 | 0.00 -0.04 -0.06 | 0.00 0.00 | 1.35 1.35", "Zn2 | 1.69 -2.85 5.65 | -0.02 0.01 -0.05 | 0.00 0.00 | 1.35 1.36"]}, "curves_in_HSE06": {"columns": "x | Q in u½Å | the cell's energy in eV above its own minimum, of v_In(0) | of v_In(-1). Brackets mark a point that the curve leaves out, as one charge's electrons are changing their state there or before it, and a dash one that wasn't obtained.", "points": ["-1.67 | -5.61 | 2.626 | (4.236)", "-1.24 | -4.18 | 1.412 | (2.941)", "-0.82 | -2.75 | 0.603 | (2.019)", "-0.40 | -1.34 | 0.142 | (1.418)", "0.00 | 0.00 | 0.000 | (0.975)", "0.25 | 0.84 | 0.056 | 0.602", "0.50 | 1.68 | 0.219 | 0.284", "0.75 | 2.52 | (0.458) | 0.075", "1.00 | 3.36 | (0.493) | 0.000", "1.35 | 4.53 | (0.642) | 0.161", "1.66 | 5.59 | (1.085) | 0.623", "1.97 | 6.62 | (1.865) | 1.425", "2.28 | 7.66 | (3.045) | 2.629"]}, "host_crystal": {"primitive_cell_Å": ["6.6346 0.0248 0.0275", "-1.6479 2.8543 0.0000", "1.6985 0.9806 8.6074"], "supercell_matrix": [[-2, -3, 1], [0, 3, -1], [-1, -3, -1]], "nearest_image_Å": 13.2, "means_over_directions_in_r²SCAN": {"optical_permittivity": 4.05, "static_permittivity": 11.9, "mean_longitudinal_optical_phonon_meV": 70}, "masses_of_one_band_and_valley_in_HSE06": {"electron": {"density_of_states": 0.25, "harmonic_mean": 0.25}, "hole": {"density_of_states": 2.1, "harmonic_mean": 1.7}}}, "notes_on_the_results": {"notes_with_values_in_HSE06_unless_they_name_another_method": ["This v_In(0) lies 0.89 eV above the lowest that was found at that charge, and so is metastable. The level between the two charges' lowest states is at 1.50 eV from the valence band's edge.", "v_In(0) has opposed moments, and may be a broken-symmetry stand-in for its true spin state.", "v_In(-1) is never the lowest charge (a negative U), by at least 0.10 eV: 0 and -2 are equal at 1.40 eV from the valence band's edge.", "In HSE06, DD-r²SCAN and HISS v_In(-1) changes its electronic state on the way to the conduction band, probably as its remaining hole hops to the carrier's atom. Its curve is extended from before that change.", "In HSE06 the carrier changes its orbital on the defect between the minima. The curves keep to one orbital, so barriers beyond that change are less sure.", "In r²SCAN a carrier spread over the cell on relaxing, so there are no values."]}, "run_times": ["HSE06 relaxation and search for lower electronic states in our DFT code, 4 runs (167 atoms): 30 to 83 s each on one H200.", "HSE06 in our DFT code: both charges' relaxations, the points of both curves, and the searches for lower electronic states (167 atoms): 349 s on one H200.", "HSE06 relaxation of the perfect supercell, and band edges in the primitive cell, in our DFT code (168 atoms): 20 s on one H200.", "HSE06 electron–phonon couplings with the band edges in our DFT code (167 atoms): 120 s on one H200.", "DD-r²SCAN in our DFT code: both charges' relaxations, the points of both curves, and the searches for lower electronic states (167 atoms): 443 s on one H200.", "DD-r²SCAN relaxation of the perfect supercell, and band edges in the primitive cell, in our DFT code (168 atoms): 27 s on one H200.", "HISS in our DFT code: both charges' relaxations, the points of both curves, and the searches for lower electronic states (167 atoms): 440 s on one H200.", "HISS relaxation of the perfect supercell, and band edges in the primitive cell, in our DFT code (168 atoms): 41 s on one H200.", "r²SCAN in our DFT code: both charges' relaxations, the points of both curves, and the searches for lower electronic states (167 atoms): 1,053 s on 32 vCPUs (AMD EPYC).", "r²SCAN relaxation of the perfect supercell, and band edges in the primitive cell, in our DFT code (168 atoms): 18 s on 32 vCPUs (AMD EPYC)."]}